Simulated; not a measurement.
{"formula": "NbSi2", "space_group": "P6_222", "property": "relaxed structure and ground state", "method": {"name": "r²SCAN+D4", "program": "dft", "in_general": "The crystal is relaxed with density functional theory in a plane-wave PAW code, using r²SCAN+D4, with spin. That is r²SCAN, a meta-GGA functional, with the D4 correction for dispersion forces. DFT starts from a learned potential's guess (PET-MAD or PET-OMat) where that lies near the starting structure, and from the starting structure too where the guess goes far. A few collinear magnetic orders are tried wherever a moment survives, and the relaxation keeps the starting symmetry unless such an order lowers it. All this is at 0 K, for perfectly ordered crystals, without zero-point energy, spin–orbit coupling or a Hubbard U. D4 adds an attraction between pairs of atoms, whose strength goes by their elements, their numbers of neighbours and their estimated charges, and a term for triples. For many elements the pairs' strength can change abruptly with the number of neighbours, which put steps of up to 40 meV per atom in the energies of their measured crystals as we scaled the cells. Such steps turned up with Be, Na, Mg, K, Ca, Cr, Mn, Fe, Co, Ni, Rb, Sr, Tc, Ru, Pd, In, Sn, Cs, Ba, Eu, Re, Os, Tl and Pb, though seldom with some of them. Smaller ones, of up to about 7 meV per atom, also turned up with some of the other elements, most often Mo and W."}, "structure": {"cell": {"a": 4.781, "c": 6.566}, "sites": [["Nb", "3c", 0.5, 0, 0], ["Si", "6i", 0.1584, 0.3168, 0]], "relaxed_in": "r²SCAN+D4", "starting_structure": "a measured one from the Crystallography Open Database", "before_relaxation": {"space_group": "P6_222", "cell": {"a": 4.797, "c": 6.592}, "sites": [["Nb", "3c", 0.5, 0, 0], ["Si", "6i", 0.1593, 0.3186, 0]]}}, "values": {"volume_Å3_per_atom": 14.44, "density_g_per_cm3": 5.71, "formation_energy_eV_per_atom": -0.572, "band_gap_eV": 0.0, "magnetic_order": "none"}, "measured": ["Measured at an unlisted temperature: a = 4.797 Å and c = 6.592 Å (Materials Research Society Symposia Proceedings 646 N4.3.1, 2001; COD 1532204). The relaxed volume is 1.1% smaller. In the measured cell, the relaxed fractional coordinates put every atom within 0.01 Å of its measured place."], "notes_on_the_results": {"notes": ["Relaxed NbSi₂: space group P6_222, 9 atoms in the primitive cell, 14.44 Å³ per atom, 5.71 g/cm³", "Neighbours: Nb has 10 Si (4 at 2.61, 4 at 2.73 and 2 at 2.83 Å) and 4 Nb at 3.24 Å. Si has 5 Si (2 at 2.55, 1 at 2.62 and 2 at 2.83 Å) and 5 Nb (2 at 2.61, 2 at 2.73 and 1 at 2.83 Å).", "Formation energy: −0.572 eV per atom, from bcc Nb (space group Im-3m) and Si (space group Fd-3m).", "Magnetism: no moments. No lower state came from starting with parallel spins.", "Band gap (r²SCAN+D4): none, so it is a metal. The density of states at the Fermi level, averaged over about 0.1 eV, is 0.34 per eV per atom."]}, "run_times": {"this_calculation": ["r²SCAN+D4 single point, 5 runs (9 atoms): from 5 s (100 k-points, spin-polarised) to 12 s (384 k-points, spin-polarised, light settings) on 4 vCPUs, summing to 38 s.", "r²SCAN+D4 relaxation (9 atoms, 384 k-points, 5 steps): 9 s on 4 vCPUs (AMD EPYC).", "r²SCAN+D4 single point with band energies (9 atoms, 384 k-points, bands at 152 k-points): 20 s on 4 vCPUs (AMD EPYC).", "Together these used 4.5 vCPU-minutes."]}}